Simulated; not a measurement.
{"formula": "Rb2VCl4F", "space_group": "P4/mmm", "property": "band gap", "method": {"name": "HSE06, without phonons or spin–orbit coupling", "program": "dft", "known_error": "In our tests on 44 magnetic insulators of 3d metals, HSE06 missed the measured gap, mostly an edge of absorption, by 0.7 eV on average, and was usually too wide."}, "notes": ["Whether the gap is direct is judged in the zone of the magnetic cell, which is twice as large as the crystal's primitive cell and folds its bands.", "Excitations within a partly filled d shell can absorb light far below this gap.", "The remaining notes are on the crystal's structure and ground state.", "r²SCAN+U+rVV10 can choose the wrong magnetic order, or give one to a crystal that really has none."], "structure": {"cell": {"a": 7.422, "c": 3.971}, "sites": [["Rb", "2e", 0, 0.5, 0.5], ["V", "1a", 0, 0, 0], ["Cl", "4j", 0.2276, 0.2276, 0], ["F", "1b", 0, 0, 0.5]], "relaxed_in": "r²SCAN+U+rVV10 (U = 1 eV on V)", "starting_structure": "a calculated one, made by putting other elements into a structure from the Materials Project or the Crystallography Open Database and relaxing it with the learned potential PET-OMat"}, "values": {"band_gap_eV": 3.22, "gap_type": "indirect, but nearly direct", "least_direct_gap_eV": 3.23, "sizes_of_the_largest_moments_within_atomic_spheres_μB": {"V": 1.56}}, "ground_state": {"method": "r²SCAN+U+rVV10", "program": "dft", "energy_above_hull_meV_per_atom": 1, "band_gap_eV": 1.67, "magnetic_order": "antiferromagnetic"}, "run_times": {"this_property": ["HSE06 single point with band energies (16 atoms, 20 k-points, bands at 3 k-points, spin-polarised): 34 s on 16 vCPUs (AMD EPYC)."]}}